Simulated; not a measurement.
{"material": "amorphous Ge₄₃Se₃₆Te₂₁", "family": "infrared chalcogenide glasses", "design": {"base": "Ge", "second": "Se", "second_percent": 36, "third": "Te", "third_percent": 21, "fourth": null, "fourth_percent": 0}, "nominal_atomic_percent": {"Ge": 43.0, "Se": 36.0, "Te": 21.0}, "method": "One cell of this glass, which learned potentials quenched from the melt and DFT then relaxed. One cell's values scatter about the glass's. The melts were cooled under a load, which was chosen to bring six trial glasses near their measured densities. So fast a quench leaves more disorder than a real glass has, and the composition may really crystallise or unmix. VASP then calculated the cells in r²SCAN+rVV10 at one k-point, without spin. A cell counts as relaxed if no force is over 0.15 eV/Å. A learned potential proposes how the ions follow a strain or a field, and directions in which it slides are pinned. That can leave one cell's modulus a fifth too high. The moduli are Voigt's averages, an upper bound. Neighbours are counted within 0.4 Å of the sum of their covalent radii but not across four-membered rings, and their means are over the atoms. The mean bond length averages each kind of bond's median. The formation energy is from the elements' crystals and molecules, whose runs had their own cutoff and k-meshes, with no correction. The electrons' responses are plain r²SCAN's. The spectrum is of independent electrons on a finer mesh, with the empty bands raised by HSE06's shift. Tauc's line is fitted where α is 100,000 to 400,000 per cm. The index is at 1550 nm, from that spectrum alone. The index leaves out the defects' absorption, below the Tauc gap or under 0.25 eV in r²SCAN. A nearly gapless cell's index can be a fifth from the others'.", "check_against_measurements": {"summary": "Against measurements on chalcogenide films and glasses, this method's mean error, and its root-mean-square error in a change, were: density 3% low and 4% (32 cases, and 1 with no value); Young's modulus 14% low and 20% (32 cases); index 7% high and 11% (18 cases); dielectric constant κ 4% high and 24% (8 cases, and 2 with no value); Tauc gap 22% low and 29% (27 cases). Over amorphous materials of all sorts, they were 1% high and 2% for 50 bond lengths, and 1% high and 13% for 53 coordination numbers. Between like materials the Tauc gap did no better than predicting no change. There were too few cases to judge dielectric constant κ. No formation energy or thermal conductivity was compared.", "properties": {"density": {"bar": "met", "least_change_taken_as_resolved": "10%"}, "Young's modulus": {"bar": "missed, with an error in a change of 20%, against a bar of 13% and 44% for predicting no change", "least_change_taken_as_resolved": "22%"}, "refractive index": {"bar": "missed, with an error in a change of 11%, against a bar of 3.5% and 22% for predicting no change", "least_change_taken_as_resolved": "13%"}, "mean bond length": {"bar": "missed, with an error in a change of 2.7% among films, against a bar of 2% and 22% for predicting no change", "least_change_taken_as_resolved": "4%"}, "mean coordination number": {"bar": "missed, with an error in a change of 13% (15% among films), against a bar of 10% and 69% for predicting no change", "least_change_taken_as_resolved": "17%"}}, "failed": {"Tauc gap, between like materials": "an error in a change of 29%, against a bar of 9% and 24% for predicting no change"}}, "atoms_in_the_cell": {"Ge": 43, "Se": 36, "Te": 21}, "density_g_per_cm3": 4.967, "youngs_modulus_gpa": 22.801, "mean_coordination": 2.78, "mean_bond_length_angstrom": 2.541, "formation_energy_ev_per_atom": -0.086, "static_dielectric_constant": 20.899, "refractive_index": 3.618, "tauc_gap_ev": 0.71, "bulk_modulus_gpa": 18.101, "shear_modulus_gpa": 8.837, "electronic_dielectric_constant": 11.286, "hse06_gap_between_levels_at_gamma_ev": 1.07, "failures": [], "structure_from_the_learned_potential": {"cubic_cell_side_angstrom": 14.235, "positions_angstrom": {"Ge": [[0.654, 9.251, 10.5], [7.471, 9.46, 10.006], [10.188, 13.933, 2.928], [13.466, 9.54, 13.832], [13.451, 6.121, 11.25], [13.34, 2.759, 1.743], [5.527, 13.646, 1.855], [0.099, 3.807, 5.351], [2.512, 0.809, 12.654], [7.508, 5.038, 3.359], [13.109, 6.014, 13.712], [7.322, 3.387, 13.462], [8.44, 12.289, 11.932], [5.972, 1.315, 11.099], [7.075, 9.585, 14.041], [5.699, 1.434, 3.556], [3.061, 13.763, 4.91], [6.207, 9.191, 3.883], [0.087, 2.36, 10.799], [10.603, 1.293, 13.828], [9.23, 11.14, 9.0], [4.683, 3.454, 13.722], [7.387, 2.425, 7.274], [4.009, 2.685, 8.887], [10.334, 10.87, 5.394], [1.941, 11.579, 7.166], [4.349, 7.255, 1.836], [12.339, 5.24, 4.618], [3.123, 6.038, 3.778], [8.336, 11.369, 1.491], [12.681, 12.25, 7.782], [13.836, 12.854, 12.13], [12.169, 4.926, 8.044], [10.686, 2.341, 6.162], [2.424, 10.597, 3.408], [0.067, 7.776, 2.735], [7.234, 5.441, 10.196], [6.644, 5.928, 5.66], [6.169, 7.451, 12.85], [10.008, 4.884, 1.449], [1.319, 6.293, 8.232], [7.884, 7.774, 6.793], [13.885, 13.201, 4.465]], "Se": [[6.134, 4.49, 7.536], [4.288, 9.712, 1.947], [11.737, 7.915, 14.066], [5.522, 7.253, 10.532], [10.496, 11.443, 2.645], [1.329, 5.367, 10.441], [9.873, 13.1, 10.264], [3.891, 11.57, 5.484], [4.118, 6.653, 13.766], [13.434, 6.782, 7.297], [8.814, 2.688, 1.1], [1.319, 9.017, 12.784], [12.76, 8.244, 10.437], [12.147, 0.433, 1.42], [11.632, 4.154, 13.788], [4.667, 0.897, 13.662], [12.232, 11.444, 13.165], [11.259, 10.268, 8.048], [6.778, 7.248, 2.204], [0.708, 2.248, 3.739], [14.189, 9.994, 1.837], [11.351, 3.556, 3.215], [8.261, 2.113, 11.662], [12.687, 0.54, 11.482], [4.941, 3.673, 11.015], [8.85, 9.935, 12.35], [1.176, 14.023, 6.385], [1.645, 8.023, 4.46], [4.26, 1.436, 5.479], [6.881, 12.061, 3.302], [12.144, 7.397, 3.637], [9.485, 2.303, 8.352], [4.655, 7.257, 5.387], [10.566, 5.247, 6.279], [5.95, 0.952, 8.489], [1.559, 12.996, 13.458]], "Te": [[11.485, 4.554, 10.529], [8.013, 1.958, 4.789], [8.038, 11.986, 6.701], [5.042, 11.152, 13.271], [1.179, 2.884, 13.307], [11.383, 13.849, 5.465], [0.825, 5.784, 1.221], [0.479, 11.761, 9.886], [2.415, 8.646, 8.615], [8.291, 5.815, 12.924], [6.024, 12.247, 10.93], [9.127, 8.515, 4.682], [6.288, 9.865, 7.203], [2.326, 4.538, 6.577], [13.227, 2.586, 7.439], [8.44, 13.631, 14.17], [2.368, 0.708, 10.034], [9.154, 7.38, 9.02], [5.206, 3.834, 2.578], [13.94, 10.739, 5.827], [2.761, 13.445, 2.38]]}}, "structure_relaxed_by_dft": {"cubic_cell_side_angstrom": 14.245, "positions_angstrom": {"Ge": [[0.656, 9.275, 10.448], [7.622, 9.364, 10.186], [10.184, 13.888, 3.006], [13.51, 9.575, 13.762], [13.482, 6.157, 11.26], [13.256, 2.735, 1.717], [5.535, 13.512, 1.745], [0.069, 3.783, 5.342], [2.461, 0.955, 12.74], [7.532, 5.093, 3.313], [13.127, 6.058, 13.715], [7.28, 3.506, 13.486], [8.42, 12.314, 12.034], [5.89, 1.304, 11.186], [7.169, 9.457, 14.111], [5.748, 1.366, 3.467], [3.138, 13.729, 4.899], [6.122, 9.162, 3.953], [0.044, 2.386, 10.7], [10.469, 1.296, 13.853], [9.247, 11.16, 9.095], [4.671, 3.609, 13.844], [7.412, 2.344, 7.25], [4.065, 2.647, 8.835], [10.34, 10.807, 5.424], [1.916, 11.48, 7.125], [4.361, 7.239, 1.727], [12.364, 5.265, 4.617], [3.133, 6.025, 3.727], [8.329, 11.319, 1.549], [12.745, 12.34, 7.783], [13.926, 12.92, 12.04], [12.15, 4.935, 8.09], [10.72, 2.377, 6.166], [2.368, 10.615, 3.409], [0.092, 7.823, 2.676], [7.161, 5.295, 10.116], [6.699, 5.9, 5.653], [6.124, 7.614, 12.489], [10.02, 4.956, 1.477], [1.32, 6.253, 8.21], [7.883, 7.739, 6.884], [13.921, 13.251, 4.473]], "Se": [[6.156, 4.424, 7.506], [4.262, 9.706, 2.009], [11.763, 7.971, 14.065], [5.407, 7.093, 10.169], [10.512, 11.406, 2.721], [1.35, 5.361, 10.439], [9.811, 13.161, 10.339], [3.903, 11.513, 5.483], [4.177, 6.673, 13.635], [13.447, 6.761, 7.297], [8.787, 2.751, 1.104], [1.306, 8.878, 12.743], [12.762, 8.248, 10.372], [12.071, 0.431, 1.419], [11.651, 4.206, 13.804], [4.615, 0.998, 13.753], [12.296, 11.425, 12.916], [11.317, 10.368, 8.149], [6.788, 7.307, 2.216], [0.635, 2.218, 3.721], [14.219, 10.055, 1.765], [11.319, 3.573, 3.238], [8.18, 2.122, 11.74], [12.698, 0.506, 11.272], [4.879, 3.662, 10.993], [9.038, 10.045, 12.534], [1.26, 14.006, 6.387], [1.677, 8.077, 4.412], [4.383, 1.363, 5.462], [6.891, 12.126, 3.352], [12.174, 7.42, 3.605], [9.507, 2.22, 8.344], [4.676, 7.218, 5.349], [10.586, 5.319, 6.298], [5.995, 0.91, 8.568], [1.358, 13.29, 13.677]], "Te": [[11.459, 4.6, 10.594], [8.047, 1.904, 4.742], [8.006, 11.906, 6.81], [5.098, 11.146, 13.5], [1.019, 3.014, 13.257], [11.438, 13.878, 5.558], [0.849, 5.812, 1.193], [0.928, 11.817, 9.99], [2.39, 8.62, 8.534], [8.226, 5.893, 12.812], [6.006, 12.073, 11.05], [9.081, 8.502, 4.723], [6.272, 9.786, 7.482], [2.312, 4.522, 6.502], [13.225, 2.592, 7.467], [8.366, 13.67, 0.045], [2.334, 0.757, 10.102], [9.22, 7.265, 9.034], [5.198, 3.867, 2.588], [13.871, 10.747, 5.819], [2.781, 13.475, 2.377]]}}, "run_times": ["melt and quench on a learned NEP in LAMMPS, and an anneal on PET-MAD-S 1.6, 6 runs (100 atoms): 867 to 909 s each on 4 vCPUs (AMD EPYC).", "r²SCAN+rVV10 relaxation in VASP, 6 runs (100 atoms): 350 to 909 s each on 16 vCPUs (AMD EPYC, Intel Xeon).", "r²SCAN response to a field in VASP, 4 runs (100 atoms): 2,441 to 3,490 s each on 16 vCPUs (AMD EPYC).", "r²SCAN+rVV10 force constants in VASP, 4 runs (100 atoms): 397 to 622 s each on 16 vCPUs (AMD EPYC, Intel Xeon).", "r²SCAN+rVV10 elastic constants in VASP, 6 runs (100 atoms): 704 to 1,250 s each on 16 vCPUs (AMD EPYC, Intel Xeon).", "HSE06 levels in VASP, 4 runs (100 atoms): 174 to 242 s each on 16 vCPUs (AMD EPYC, Intel Xeon).", "r²SCAN optical spectrum in VASP, 4 runs (100 atoms): 575 to 858 s each on 16 vCPUs (AMD EPYC)."]}